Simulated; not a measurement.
{"formula": "Ag3AsS4", "space_group": "Pmn2_1", "property": "point defect", "of": {"defect": "interstitial Ag"}, "method": {"name": "DD-RSH-CAM supercell at one k-point, with the atoms held where r²SCAN left them after a search in PBEsol, and corrected for its size", "program": "VASP 6.6.1, with our DFT code for the band gap and the permittivities, and pydefect 0.10.1 for the correction", "known_error": "This sort of defect wasn't checked systematically, but donors' levels deeper than 0.1 eV were 0.4 eV from measured ones on average, and anion vacancies' 0.2 eV."}, "notes": ["Charges from +3 to −1 were calculated, in a supercell of 48 atoms whose images lie 9.6 Å apart. There, at one mean-value k-point, away from Γ, VASP relaxed nine defect structures with PBEsol, and then, with r²SCAN, the best at each charge that the defect held. A relaxation stops, often at its first step in the second functional, once it is predicted to gain under 4 meV more in the first or 8 meV in the second, and that gain is counted. One that runs out of steps may have up to 50 meV left. The size correction (after Kumagai and Oba) uses a static permittivity of 9.7 to 10.3 by axis.", "Where Ag has a partly filled d or f shell, its levels are less sure, since its structures and spins are r²SCAN's, and a hybrid too can misplace such a shell.", "Only its likeliest places were calculated, so a lower one may have been missed. Only the nearest neighbours are listed, so longer bonds may be left out.", "The remaining notes are on the crystal's structure and ground state.", "r²SCAN puts Cu's and Ag's filled d levels too high, so such a compound's gap is typically 0.6 to 1.1 eV too narrow, and can close."], "structure": {"cell": {"a": 7.817, "b": 6.987, "c": 6.615}, "sites": [["Ag", "2a", 0, 0.1495, 0], ["Ag", "4b", 0.2327, 0.3096, 0.46], ["As", "2a", 0, 0.8143, 0.4792], ["S", "2a", 0, 0.1029, 0.6101], ["S", "2a", 0, 0.8132, 0.1485], ["S", "4b", 0.2294, 0.6592, 0.5839]], "relaxed_in": "r²SCAN", "starting_structure": "a measured one from the Crystallography Open Database"}, "values": {"host_band_gap_eV": 1.97, "stable_charges": [1, -1], "transition_levels": [{"charges": "+1/-1", "above_valence_band_eV": 1.72, "below_conduction_band_eV": 0.25}]}, "ground_state": {"method": "r²SCAN", "program": "our DFT code", "energy_above_hull_meV_per_atom": 0, "magnetic_order": "none"}, "notes_on_the_results": {"notes": ["VASP then ran DD-RSH-CAM on three of the defect's structures and on the perfect cell, with the atoms held. Those are the states that were stable in r²SCAN or might become so, and the hybrid hasn't tested any other charge. The valence-band top is the perfect cell's highest level, moved by r²SCAN's step from its k-point to the true top, and the gap of 2.0 eV is DD-RSH-CAM's by our DFT code. DD-RSH-CAM's share of exact exchange falls from 100% at short range to 13% at long range, which is the inverse of the crystal's electronic permittivity, and is half way between at 0.4 Å.", "As the Fermi level rises through the gap, the defect's charge goes from +1 to −1. (+1/−1) lies 1.72 eV above the valence-band top and 0.25 eV below the conduction-band bottom. It takes more than one electron at once (negative U), and there the charge 0 lies 0.19 eV higher.", "Counting from the valence-band top, the study from r²SCAN's energies, in HSE06's gap of 1.6 eV, has (+1/−1) at 1.21 eV. That puts (+1/−1) 0.35 eV below HSE06's conduction-band bottom.", "At a charge of +1, it has 6 S at 2.69 to 3.16 Å and 3 Ag at 2.79 to 2.98 Å. At a charge of −1, it has 4 S at 2.45 to 2.92 Å and 3 Ag at 2.78 to 2.94 Å, and one Ag atom has moved 0.9 Å away from it."]}, "run_times": {"this_property": ["Our DFT code, r²SCAN DFPT permittivity and Born charges with their ground state (16 atoms, 72 k-points, 294-point k-mesh for the density and further k-points of its own for the field's response): 11 s on one H100 GPU.", "Our DFT code, RPA@r²SCAN dielectric matrix at one q-point with its ground state (16 atoms, 2 k-points, 1,507 empty bands, 150 eV screening cutoff): 40 s on 16 vCPUs (AMD EPYC).", "Our DFT code, DD-RSH-CAM single point (16 atoms, 54 k-points): 3.1 min on 16 vCPUs (AMD EPYC).", "Our DFT code, DD-RSH-CAM's screened stand-in single point with band energies (16 atoms, 54 k-points, bands at 2 k-points): 4.4 min on 16 vCPUs (AMD EPYC).", "Our DFT code, r²SCAN single point (16 atoms, 36 k-points): 10 s on 4 vCPUs (AMD EPYC).", "Our DFT code, HSE06 single point with band energies (16 atoms, 54 k-points, bands at 2 k-points): 3.8 min on 16 vCPUs (AMD EPYC).", "Our DFT code, r²SCAN single point with band energies (16 atoms, 54 k-points, bands at 4 k-points): 17 s on 4 vCPUs (AMD EPYC).", "Our DFT code, r²SCAN DFPT Γ-point phonons, permittivity and Born charges with their ground state (16 atoms, 72 k-points, 294-point k-mesh for the density and further k-points of its own for the field's response): 5.4 min on 16 vCPUs (AMD EPYC).", "pydefect, finite-size charge corrections, 12 runs: 2 to 3 s each on 4 vCPUs (AMD EPYC), summing to 30 s.", "Its runs, timed or not, include those on the perfect crystal, and the semilocal search for the defect's structures."]}}